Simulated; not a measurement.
{"step": "SiHCH3* → CH3* + SiH*", "face": "ZrSi₂(021)", "about": "Part of a network of reactions for the thermal atomic layer deposition of ZrSi2 on itself. The slab was cut from the crystal at rev-vdW-DF2's lattice (a = 3.698, b = 14.789, c = 3.674 Å), and is 8.9 Å thick, with its lowest 56% of atoms held and Si outermost. In rev-vdW-DF2 it had the lowest surface energy, by only 2.8%, of 36 endings of 9 low-index faces that aren't polar, each in its smallest cell, at chemical potentials midway between those of the film's equilibria with its two neighbouring solids. In rev-vdW-DF2's tests of this slab with Cl, CO and an adatom, a finer k-mesh than the energies' moved an energy of adsorption by up to 0.02 eV (1.3%), a wider cell (where the site was the same) by 0.03 eV (2.3%), and more held layers by 0.10 eV (7.1%), where the percentages are of those energies' mean size. By rev-vdW-DF2's static energies this ending would take up more Si even at the film's Si-poor limit, so a lone fragment here binds to a face that would probably be partly covered.", "method": "Plane-wave PAW DFT in our DFT code. rev-vdW-DF2 made the structures and vibrations, from starts that learned potentials proposed, and r²SCAN+rVV10, optB88-vdW and RPBE are single points on those structures. optB88-vdW is close kin to rev-vdW-DF2, so their agreement shows little, and RPBE has no dispersion, so it binds large fragments too weakly. A star marks what is adsorbed. Each fragment is alone in its cell on a clean face, where a film that grows is crowded and rough. Energies are electronic, with no zero-point energy unless they say so. The slab is Zr18Si36, with its lowest 30 atoms held, in a cell of 0.92 nm² by 25 Å, with a dipole correction. Its k-mesh is 2×2 shifted for structures and 3×3 for energies, which are extrapolated from a Gaussian smearing of 0.2 eV. Each energy had a search for lower electronic states. rev-vdW-DF2's also tested for a magnet, and the other methods have spin only where it found one. Wavenumbers are with the slab held still, so by the reduced mass the stretch of a bond to one of its atoms is too low, by up to about half where that atom is much the lighter. Reactants and products are each at their lowest found, and apart, from runs that aren't among those timed here. Atoms count as bonded within 1.22 times the sum of their covalent radii plus 0.1 Å, and hollows of different stacking aren't told apart.", "search": "The learned potential PET-MAD began 18 scans and 40 guesses with the bonds half made, and refined the lowest, which it also tried at 24 other places. Another learned potential climbed from 32 copies of the lowest tops. DFT tried 4 of the lowest paths, and a lower one may exist. Moves between sites and conformers are taken to be faster than the step. One calculator jumped between all these structures, which is the likely cause of any warning on its trajectory's energy.", "known_errors": ["Against 15 barriers of small molecules on Ru, Rh, Ir and NiAl, derived from measurements (three are those of functionals that match molecular beams, one of them RPBE), the mean absolute error was 0.41 eV (46% of the mean size) in rev-vdW-DF2, 0.50 (55%) in r²SCAN+rVV10, 0.35 (39%) in optB88-vdW and 0.16 (18%) in RPBE. On average rev-vdW-DF2 put the 7 from the gas 0.56 eV (77%) too low, the 5 splittings on the surface 0.29 eV (31%) too low and the 3 recombinations 0.28 eV (22%) too high. In rev-vdW-DF2, 29 differences between them of over 0.2 eV (0.87 on average) were 58% off, and 86% had the right sign. So rev-vdW-DF2 missed our pass mark (0.2 eV and 25%, with differences under 50% off and 85% right in sign). RPBE met it. Trends between faces are barely tested. No measured case had a halogen, a precursor or a large ligand, or was on Mo or a silicide.", "A random 162 steps were searched again on PET-MAD alone, about three times as hard and from another seed. In rev-vdW-DF2 its top was over 0.1 eV lower (about 14% of a typical barrier) in 24, and that much higher in 11. Only 10 of the lower ones were converged saddles that lead to the products, and those were at most 0.5 eV lower.", "As a test of the program alone, VASP made r²SCAN+rVV10 single points on the same structures for 1099 steps of smaller fragments without spin. Its barriers differed from our DFT code's by a mean 0.004 eV (0.6% of their mean size), and by at most 0.03."], "outcome": "The top is a saddle that was converged on DFT's forces, with a negative curvature along its mode. DFT relaxations from its two sides gave the structures before and after it. Those could stop at 0.05 eV/Å, so either may be a shelf and no true minimum.", "top_above_the_reactants_eV": {"rev-vdW-DF2": 1.47, "r²SCAN+rVV10": 1.55, "optB88-vdW": 1.49, "RPBE": 1.55, "range": "0.08 eV, 5% of their mean size (0.08 eV without RPBE)"}, "reaction_energy_eV": {"rev-vdW-DF2": -0.39, "r²SCAN+rVV10": -0.5, "optB88-vdW": -0.37, "RPBE": -0.25, "range": "0.25 eV, 66% of their mean size (0.13 eV without RPBE)", "signs": "agree"}, "rates": {"about": "By transition-state theory, at kT/h over the highest in free energy of the top and the two sides, with no tunnelling, diffusion or count of equivalent paths. Where two fragments meet, a constant is per site, and is to be multiplied by both coverages. The adsorbate's atoms vibrate harmonically on a rigid slab, with imaginary modes and those under 50 cm⁻¹ raised to that, which understates the entropy of what is loosely bound.", "°C": [200, 300, 400], "forward": {"rev-vdW-DF2_zero_point_change_to_the_top_eV": -0.04, "rev-vdW-DF2_prefactor_over_the_top_at_300_°C_per_s": "2.4e+12", "log10_rate_constant_per_s": {"rev-vdW-DF2": [-2.9, -0.2, 1.7], "r²SCAN+rVV10": [-3.8, -0.9, 1.1], "optB88-vdW": [-3.1, -0.3, 1.6], "RPBE": [-3.7, -0.9, 1.1], "range": [0.9, 0.7, 0.6], "range_without_RPBE": [0.9, 0.7, 0.6]}}, "backward": {"rev-vdW-DF2_zero_point_change_to_the_top_eV": -0.01, "rev-vdW-DF2_prefactor_over_the_top_at_300_°C_per_s": "3.2e+12", "log10_rate_constant_per_s": {"rev-vdW-DF2": [-7.2, -3.8, -1.3], "r²SCAN+rVV10": [-9.3, -5.4, -2.8], "optB88-vdW": [-7.2, -3.8, -1.3], "RPBE": [-6.6, -3.3, -0.9], "range": [2.7, 2.1, 1.9], "range_without_RPBE": [2.1, 1.6, 1.5]}}}, "in_rev-vdW-DF2": {"apart": {"SiHCH3*": "Si to 2 Si and 2 Zr; H to 1 Zr", "CH3*": "C to 1 Si and 1 Zr; H to 1 Zr", "SiH*": "Si to 2 Si and 2 Zr"}, "along_the_path": {"before": {"eV_against_the_top_on_the_structures_mesh": -1.49, "parting_C1–Si5_Å": 1.88, "bonded": "Si to 2 Si and 2 Zr; H to 1 Zr"}, "top": {"eV_against_the_top_on_the_structures_mesh": 0.0, "parting_C1–Si5_Å": 2.23, "bonded": "C to 1 Si; Si to 2 Si and 1 Zr"}, "after": {"eV_against_the_top_on_the_structures_mesh": -1.28, "parting_C1–Si5_Å": 3.06, "bonded": "C to 1 Si and 1 Zr; H to 1 Zr; Si to 2 Si and 2 Zr"}}, "at_the_top": {"bonds_to_the_slab_Å": {"C1–Si(s)": [2.18], "Si5–Si(s)": [2.35, 2.43], "Si5–Zr(s)": [2.65]}, "own_bonds_Å": {"C1–H2": 1.1, "C1–H3": 1.1, "C1–H4": 1.11, "C1–Si5": 2.23, "Si5–H6": 1.5}, "bader_charge_e": -0.43, "bader_charges_e": {"C1": -0.69, "H2": 0.05, "H3": 0.04, "H4": 0.07, "Si5": 0.72, "H6": -0.61}, "work_function_eV": {"clean": 4.95, "with_it": 4.35}, "d_band_centre_of_the_bonded_atoms_when_clean_eV": 1.29, "largest_move_of_a_slab_atom_Å": 0.17, "wavenumbers_cm-1": "228i 115 139 253 271 288 357 469 605 690 773 1186 1358 1378 2063 2879 2936 3029", "structure_Å": "C1 0.00 0.00 1.60; H2 0.92 -0.05 2.21; H3 -0.88 -0.18 2.23; H4 0.00 1.05 1.24; Si5 0.62 -2.07 1.03; H6 0.45 -2.42 2.48; Si(s) -0.41 -0.48 -0.49; Zr(s) 0.15 -3.14 -1.34; Si(s) 2.74 -2.52 0.14"}}, "run_times": ["a search for a fragment's poses with the learned potential PET-MAD (60 atoms): 121 s on 16 vCPUs (AMD EPYC).", "a search for a step's saddles with the learned potential PET-MAD (60 atoms): 820 s on 16 vCPUs (Intel Xeon).", "rev-vdW-DF2 search for a saddle and its ends in our DFT code, with the learned potential PET-MAD choosing the steps, 2 runs (60 atoms): 299 to 932 s each on 16 vCPUs (AMD EPYC, Intel Xeon).", "rev-vdW-DF2 relaxation of a slab in our DFT code (54 atoms): 18 s on 16 vCPUs (AMD EPYC).", "rev-vdW-DF2 single point on a slab in our DFT code, with a search for lower electronic states, 3 runs (54 to 60 atoms): 11 to 323 s each on 16 vCPUs (AMD EPYC, Intel Xeon).", "r²SCAN+rVV10 single point on a slab in our DFT code, with a search for lower electronic states, 2 runs (54 to 60 atoms): 75 to 105 s each on 16 vCPUs (Intel Xeon).", "optB88-vdW single point on a slab in our DFT code, with a search for lower electronic states, 2 runs (54 to 60 atoms): 31 to 50 s each on 16 vCPUs (AMD EPYC, Intel Xeon).", "RPBE single point on a slab in our DFT code, with a search for lower electronic states, 2 runs (54 to 60 atoms): 16 to 18 s each on 16 vCPUs (AMD EPYC).", "searches for saddles and their ends with a learned potential, and not DFT (60 atoms): 42 s on one shared H100.", "rev-vdW-DF2 force constants of an adsorbate by finite differences in our DFT code (60 atoms): 215 s on 16 vCPUs (AMD EPYC)."]}